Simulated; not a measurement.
{"formula": "Zr2Rh12P7", "space_group": "P-3", "property": "relaxed structure and formation energy", "method": {"name": "r²SCAN", "program": "dft", "known_error": "On compounds other than oxides and halides in our tests, it missed measured formation enthalpies by 0.06 eV per atom and volumes by 1.6% on average."}, "notes": ["A learned potential took the relaxation's first steps, and DFT finished it. No distortion of lower symmetry was looked for, except any that an order of spins or orbitals brings, so the crystal may be unstable against one.", "The hull is built from a list of measured and predicted phases of these elements, in the same method. Most of those were relaxed by a learned potential and then loosely by DFT, which in a few left the potential's cell as it was.", "In our tests the cohesive energies of 22 transition metals missed by 0.4 eV per atom on average, and a compound carries its elements' errors in proportion.", "The states at the Fermi level are averaged over about 0.1 eV.", "A label such as Rh1 counts that element's sites, in the structure's order.", "The relaxed crystal is itself among the listed phases, one from the Materials Project."], "structure": {"cell": {"a": 9.51, "c": 3.788}, "sites": [["Zr", "2d", "1/3", "2/3", 0.2525], ["Rh", "6g", 0.0756, 0.4581, 0.7492], ["Rh", "6g", 0.1107, 0.2636, 0.2494], ["P", "1a", 0, 0, 0], ["P", "6g", 0.1221, 0.7156, 0.7454]], "relaxed_in": "r²SCAN", "before_relaxation": {"source": "a calculated one from the Materials Project", "space_group": "P-3", "cell": {"a": 9.573, "c": 3.826}, "sites": [["Zr", "2d", "1/3", "2/3", 0.2549], ["Rh", "6g", 0.0749, 0.4572, 0.7498], ["Rh", "6g", 0.1122, 0.2647, 0.2508], ["P", "1a", 0, 0, 0], ["P", "6g", 0.1214, 0.715, 0.7462]]}}, "values": {"formation_energy_eV_per_atom": -0.931, "energy_above_hull_meV_per_atom": 71, "cohesive_energy_eV_per_atom": 5.71, "band_gap_eV": 0.0, "states_at_fermi_level_per_eV_per_atom": 0.65, "unenhanced_sommerfeld_coefficient_mJ_per_K2_per_mol_of_atoms": 1.53, "density_g_per_cm3": 9.14, "volume_Å3_per_atom": 14.13, "magnetic_order": "none", "dimensions_of_bonding": 3, "is_polar": false, "nearest_neighbours_Å": {"Rh–P": 2.26, "Zr–Rh": 2.94}, "neighbours": {"Zr": "12 Rh (6 at 2.94 to 2.95 and 6 at 3.33 to 3.45 Å), 6 P (3 at 2.95 and 3 at 2.98 Å) and 2 Zr at 3.79 Å [ZrP₆ trigonal prism]", "Rh1": "4 P (2 at 2.26 to 2.27 and 2 at 2.58 to 2.61 Å, the nearest two 121° apart), 5 Rh at 2.72 to 2.91 Å and 3 Zr (1 at 2.94, 1 at 2.95 and 1 at 3.45 Å) [RhP₄ tetrahedron, uneven bonds, angles 94 to 121°]", "Rh2": "4 P at 2.32 to 2.44 Å, 7 Rh (2 at 2.78, 4 at 2.89 and 1 at 2.91 Å) and 1 Zr at 3.33 Å", "P1": "6 Rh at 2.38 Å", "P2": "7 Rh at 2.26 to 2.61 Å and 2 Zr at 2.95 and 2.98 Å"}, "lowest_mixture_of_other_formulas": [{"formula": "Rh2P", "space_group": "Fm-3m", "share_of_atoms": 0.714, "formation_energy_eV_per_atom": -0.844, "structure_is_from": "the Materials Project"}, {"formula": "ZrRhP", "space_group": "Pnma", "share_of_atoms": 0.286, "formation_energy_eV_per_atom": -1.395, "structure_is_from": "the Materials Project"}], "energy_above_that_mixture_meV_per_atom": 71}, "notes_on_the_results": {"notes": ["The formation energy is relative to ω-Zr (lower in r²SCAN than its usual form), fcc Rh and black P (measured enthalpies start from red P or else from white P, which lies higher).", "Another structure of this formula, one built by analogy with a form of Zr₂Co₁₂P₇, in space group P-6, lies 8 meV per atom above the crystal.", "No lower state came from starting with parallel or opposed spins."]}, "run_times": {"relaxation_and_ground_state": ["The learned potential PET-MAD, first guess at the structure, which DFT may not use (21 atoms): 13 s on 4 vCPUs (AMD EPYC).", "r²SCAN single point (21 atoms, 36 k-points, spin-polarised): 1.7 min on 4 vCPUs (Intel Xeon).", "r²SCAN single point, 11 runs: from 8 s (21 atoms, 144 k-points, light settings) to 1.9 min (21 atoms, 144 k-points, spin-polarised, light settings) on 16 vCPUs, summing to 11 min.", "r²SCAN relaxation (21 atoms, 144 k-points, 7 steps): 99 s on 16 vCPUs (Intel Xeon).", "r²SCAN single point with band energies (21 atoms, 176 k-points, bands at 128 k-points): 49 s on 16 vCPUs (AMD EPYC).", "Together these used 3.6 vCPU-hours."]}}